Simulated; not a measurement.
{"material": "amorphous Hf₀.₅Sc₀.₅O₁.₀₇N₀.₄₆ on GaN", "family": "amorphous insulators on GaN and silicon carbide", "design": {"channel": "GaN", "host": "Sc", "guest": "Hf", "share": 0.5, "nitrogen": 0.3}, "what": "one periodic stack of partly crystallised Hf₀.₅Sc₀.₅O₁.₀₇N₀.₄₆ and GaN(0001), with two interfaces", "formula": "Ga120Hf22Sc22H18N142O53", "method": "Quenched from the melt with the learned potential PET-MAD, and partly relaxed in r²SCAN with the channel's inner planes held. The barriers use this stack's line-up, HSE06 edges for the channel, and dielectric-dependent PBE0 edges for the vibrating glass. The channel is two mirrored halves, whose backs are capped with hydrogen and face each other across a gap.", "check_against_measurements": {"summary": "Barriers for holes were compared with 18 photoemission values from three groups, mostly of simple oxides on GaN. A change of insulator within one group's values was 0.63 eV off, against 1.03 eV for predicting no change, but among the metal oxides alone it was hardly better than predicting no change. Barriers for electrons failed the same check (1.6 eV off, no better than no change), and oxynitrides, the interface's own dipole and the other properties are unchecked.", "properties": {"barrier for holes": {"bar": "missed, with an error in a change of 0.63 eV, where 0.5 was allowed and predicting no change gives 1.03", "least_change_taken_as_resolved": "0.65 eV"}}, "failed": {"barrier for electrons": "an error in a change of 1.63 eV, against a bar of 0.50 and 1.60 for predicting no change"}}, "known_limit": "Against 12 measured cases on GaN and SiC, ten of this method's conduction edges were within about 0.8 eV, as often high as low. MgO's was about 3 eV too low, and that of an oxide of Al and Ti 1.5 eV too high. So a change in the barrier for electrons between insulators was no better than predicting none.", "caveats": ["By our own rule, a cell is partly crystallised if its cations' strongest Bragg peak is over half a perfect crystal's. Glassy ones have 0.15 to 0.4 of it, and some lie between.", "The hybrid's gaps of these glasses can miss those of real films by about 2 eV either way. Silica's is 9.9 eV against a measured 8.9 (Afanas'ev and Stesmans, 2000), and MgO's barriers on GaN are 2.3 eV for holes and 0.1 for electrons, against a measured 1.2 and 2.8 (Supardan and colleagues, 2019)."], "against_photoemission": "This very pair wasn't compared. In the check's HfO₂ on GaN, the barrier for holes is 0.31 eV above the median of 2 series of measurements (whose values span 1.3 eV). Nitrogen moves the valence edge, and this design may miss by another amount.", "quench_ps": 13.8, "partly_crystallised": true, "strongest_bragg_peak_of_the_cations": 0.523, "barriers_ev": {"electrons": 1.356, "holes": -0.356}, "r2scan_gap_at_one_k_point_ev": 1.63, "largest_force_left_ev_angstrom": 0.095, "structure_from_learned_potential": {"lattice_angstrom": [[9.567, 5.524, 0.0], [-9.567, 5.524, 0.0], [0.0, 0.0, 44.617]], "sites_fractional": [["Ga", 0.999, 0.499, 0.6279], ["Ga", 0.1653, 0.8332, 0.6289], ["Ga", 0.0012, 0.9995, 0.6288], ["Ga", 0.1696, 0.334, 0.6287], ["Ga", 0.334, 0.6651, 0.6302], ["Ga", 0.3312, 0.1651, 0.6309], ["Ga", 0.4964, 0.498, 0.6319], ["Ga", 0.6634, 0.8302, 0.6277], ["Ga", 0.4957, 0.9982, 0.6282], ["Ga", 0.6627, 0.3311, 0.6279], ["Ga", 0.8324, 0.667, 0.6276], ["Ga", 0.833, 0.1666, 0.6262], ["N", 0.1664, 0.6667, 0.6148], ["N", 0.3309, 0.0005, 0.6143], ["N", 0.1668, 0.1657, 0.6145], ["N", 0.3347, 0.5001, 0.6145], ["N", 0.4988, 0.8325, 0.6142], ["N", 0.4968, 0.3325, 0.6154], ["N", 0.6628, 0.6632, 0.6149], ["N", 0.8323, 0.9974, 0.6144], ["N", 0.6649, 0.1661, 0.6141], ["N", 0.8305, 0.4985, 0.6148], ["N", 0.9989, 0.8323, 0.6143], ["N", 0.0013, 0.3326, 0.6138], ["Ga", 0.1672, 0.6671, 0.571], ["Ga", 0.3328, 0.0005, 0.5708], ["Ga", 0.1674, 0.1668, 0.5709], ["Ga", 0.3341, 0.5004, 0.571], ["Ga", 0.4993, 0.8328, 0.5706], ["Ga", 0.4988, 0.3334, 0.5713], ["Ga", 0.6653, 0.6655, 0.5708], ["Ga", 0.8334, 0.9992, 0.5704], ["Ga", 0.6661, 0.1665, 0.5702], ["Ga", 0.833, 0.4996, 0.5705], ["Ga", 0.0004, 0.8334, 0.5705], ["Ga", 0.001, 0.3335, 0.5703], ["N", 0.0, 0.5, 0.5563], ["N", 0.1667, 0.8333, 0.5563], ["N", 0.0, 0.0, 0.5563], ["N", 0.1667, 0.3333, 0.5563], ["N", 0.3333, 0.6667, 0.5563], ["N", 0.3333, 0.1667, 0.5563], ["N", 0.5, 0.5, 0.5563], ["N", 0.6667, 0.8333, 0.5563], ["N", 0.5, 0.0, 0.5563], ["N", 0.6667, 0.3333, 0.5563], ["N", 0.8333, 0.6667, 0.5563], ["N", 0.8333, 0.1667, 0.5563], ["Ga", 0.0, 0.5, 0.5124], ["Ga", 0.1667, 0.8333, 0.5124], ["Ga", 0.0, 0.0, 0.5124], ["Ga", 0.1667, 0.3333, 0.5124], ["Ga", 0.3333, 0.6667, 0.5124], ["Ga", 0.3333, 0.1667, 0.5124], ["Ga", 0.5, 0.5, 0.5124], ["Ga", 0.6667, 0.8333, 0.5124], ["Ga", 0.5, 0.0, 0.5124], ["Ga", 0.6667, 0.3333, 0.5124], ["Ga", 0.8333, 0.6667, 0.5124], ["Ga", 0.8333, 0.1667, 0.5124], ["N", 0.1667, 0.6667, 0.4981], ["N", 0.3333, 1.0, 0.4981], ["N", 0.1667, 0.1667, 0.4981], ["N", 0.3333, 0.5, 0.4981], ["N", 0.5, 0.8333, 0.4981], ["N", 0.5, 0.3333, 0.4981], ["N", 0.6667, 0.6667, 0.4981], ["N", 0.8333, 1.0, 0.4981], ["N", 0.6667, 0.1667, 0.4981], ["N", 0.8333, 0.5, 0.4981], ["N", 0.0, 0.8333, 0.4981], ["N", 1.0, 0.3333, 0.4981], ["Ga", 0.1667, 0.6667, 0.4542], ["Ga", 0.3333, 1.0, 0.4542], ["Ga", 0.1667, 0.1667, 0.4542], ["Ga", 0.3333, 0.5, 0.4542], ["Ga", 0.5, 0.8333, 0.4542], ["Ga", 0.5, 0.3333, 0.4542], ["Ga", 0.6667, 0.6667, 0.4542], ["Ga", 0.8333, 1.0, 0.4542], ["Ga", 0.6667, 0.1667, 0.4542], ["Ga", 0.8333, 0.5, 0.4542], ["Ga", 0.0, 0.8333, 0.4542], ["Ga", 1.0, 0.3333, 0.4542], ["N", 0.0, 0.5, 0.4399], ["N", 0.1667, 0.8333, 0.4399], ["N", 0.0, 0.0, 0.4399], ["N", 0.1667, 0.3333, 0.4399], ["N", 0.3333, 0.6667, 0.4399], ["N", 0.3333, 0.1667, 0.4399], ["N", 0.5, 0.5, 0.4399], ["N", 0.6667, 0.8333, 0.4399], ["N", 0.5, 0.0, 0.4399], ["N", 0.6667, 0.3333, 0.4399], ["N", 0.8333, 0.6667, 0.4399], ["N", 0.8333, 0.1667, 0.4399], ["Ga", 0.0, 0.5, 0.396], ["Ga", 0.1667, 0.8333, 0.396], ["Ga", 0.0, 0.0, 0.396], ["Ga", 0.1667, 0.3333, 0.396], ["Ga", 0.3333, 0.6667, 0.396], ["Ga", 0.3333, 0.1667, 0.396], ["Ga", 0.5, 0.5, 0.396], ["Ga", 0.6667, 0.8333, 0.396], ["Ga", 0.5, 0.0, 0.396], ["Ga", 0.6667, 0.3333, 0.396], ["Ga", 0.8333, 0.6667, 0.396], ["Ga", 0.8333, 0.1667, 0.396], ["N", 0.1667, 0.6667, 0.3817], ["N", 0.3333, 1.0, 0.3817], ["N", 0.1667, 0.1667, 0.3817], ["N", 0.3333, 0.5, 0.3817], ["N", 0.5, 0.8333, 0.3817], ["N", 0.5, 0.3333, 0.3817], ["N", 0.6667, 0.6667, 0.3817], ["N", 0.8333, 1.0, 0.3817], ["N", 0.6667, 0.1667, 0.3817], ["N", 0.8333, 0.5, 0.3817], ["N", 0.0, 0.8333, 0.3817], ["N", 1.0, 0.3333, 0.3817], ["H", 0.3333, 1.0, 0.3588], ["H", 0.1667, 0.1667, 0.3588], ["H", 0.3333, 0.5, 0.3588], ["H", 0.5, 0.8333, 0.3588], ["H", 0.6667, 0.6667, 0.3588], ["H", 0.6667, 0.1667, 0.3588], ["H", 0.8333, 0.5, 0.3588], ["H", 0.0, 0.8333, 0.3588], ["H", 1.0, 0.3333, 0.3588], ["Ga", 1.0, 0.5024, 0.0004], ["Ga", 0.1601, 0.8327, 0.999], ["Ga", 0.9941, 0.9965, 0.9998], ["Ga", 0.1646, 0.3363, 0.0], ["Ga", 0.3292, 0.6694, 0.9999], ["Ga", 0.329, 0.1627, 0.0081], ["Ga", 0.4972, 0.5073, 0.9987], ["Ga", 0.662, 0.8377, 0.9996], ["Ga", 0.4922, 0.9984, 0.9996], ["Ga", 0.6659, 0.3329, 0.0075], ["Ga", 0.8277, 0.6678, 0.9985], ["Ga", 0.831, 0.1666, 0.9986], ["N", 0.1641, 0.6682, 0.0151], ["N", 0.3274, 0.9973, 0.016], ["N", 0.1631, 0.167, 0.0138], ["N", 0.3298, 0.5008, 0.0144], ["N", 0.4963, 0.834, 0.0145], ["N", 0.4972, 0.3354, 0.013], ["N", 0.6623, 0.6695, 0.0139], ["N", 0.8294, 0.0013, 0.0143], ["N", 0.6646, 0.1656, 0.0146], ["N", 0.831, 0.5017, 0.0143], ["N", 0.9942, 0.8325, 0.0148], ["N", 0.9961, 0.3324, 0.0138], ["Ga", 0.1672, 0.6674, 0.0583], ["Ga", 0.3324, 0.997, 0.0595], ["Ga", 0.1637, 0.1664, 0.059], ["Ga", 0.3328, 0.5008, 0.0581], ["Ga", 0.4998, 0.8327, 0.0581], ["Ga", 0.4998, 0.3354, 0.0597], ["Ga", 0.6669, 0.668, 0.0577], ["Ga", 0.8324, 0.9996, 0.058], ["Ga", 0.6669, 0.1644, 0.0589], ["Ga", 0.8357, 0.5028, 0.0589], ["Ga", 0.9998, 0.8333, 0.058], ["Ga", 0.9991, 0.3331, 0.0579], ["N", 0.0, 0.5, 0.0726], ["N", 0.1667, 0.8333, 0.0726], ["N", 0.0, 0.0, 0.0726], ["N", 0.1667, 0.3333, 0.0726], ["N", 0.3333, 0.6667, 0.0726], ["N", 0.3333, 0.1667, 0.0726], ["N", 0.5, 0.5, 0.0726], ["N", 0.6667, 0.8333, 0.0726], ["N", 0.5, 0.0, 0.0726], ["N", 0.6667, 0.3333, 0.0726], ["N", 0.8333, 0.6667, 0.0726], ["N", 0.8333, 0.1667, 0.0726], ["Ga", 0.0, 0.5, 0.1164], ["Ga", 0.1667, 0.8333, 0.1164], ["Ga", 0.0, 0.0, 0.1164], ["Ga", 0.1667, 0.3333, 0.1164], ["Ga", 0.3333, 0.6667, 0.1164], ["Ga", 0.3333, 0.1667, 0.1164], ["Ga", 0.5, 0.5, 0.1164], ["Ga", 0.6667, 0.8333, 0.1164], ["Ga", 0.5, 0.0, 0.1164], ["Ga", 0.6667, 0.3333, 0.1164], ["Ga", 0.8333, 0.6667, 0.1164], ["Ga", 0.8333, 0.1667, 0.1164], ["N", 0.1667, 0.6667, 0.1308], ["N", 0.3333, 1.0, 0.1308], ["N", 0.1667, 0.1667, 0.1308], ["N", 0.3333, 0.5, 0.1308], ["N", 0.5, 0.8333, 0.1308], ["N", 0.5, 0.3333, 0.1308], ["N", 0.6667, 0.6667, 0.1308], ["N", 0.8333, 1.0, 0.1308], ["N", 0.6667, 0.1667, 0.1308], ["N", 0.8333, 0.5, 0.1308], ["N", 0.0, 0.8333, 0.1308], ["N", 1.0, 0.3333, 0.1308], ["Ga", 0.1667, 0.6667, 0.1746], ["Ga", 0.3333, 1.0, 0.1746], ["Ga", 0.1667, 0.1667, 0.1746], ["Ga", 0.3333, 0.5, 0.1746], ["Ga", 0.5, 0.8333, 0.1746], ["Ga", 0.5, 0.3333, 0.1746], ["Ga", 0.6667, 0.6667, 0.1746], ["Ga", 0.8333, 1.0, 0.1746], ["Ga", 0.6667, 0.1667, 0.1746], ["Ga", 0.8333, 0.5, 0.1746], ["Ga", 0.0, 0.8333, 0.1746], ["Ga", 1.0, 0.3333, 0.1746], ["N", 0.0, 0.5, 0.189], ["N", 0.1667, 0.8333, 0.189], ["N", 0.0, 0.0, 0.189], ["N", 0.1667, 0.3333, 0.189], ["N", 0.3333, 0.6667, 0.189], ["N", 0.3333, 0.1667, 0.189], ["N", 0.5, 0.5, 0.189], ["N", 0.6667, 0.8333, 0.189], ["N", 0.5, 0.0, 0.189], ["N", 0.6667, 0.3333, 0.189], ["N", 0.8333, 0.6667, 0.189], ["N", 0.8333, 0.1667, 0.189], ["Ga", 0.0, 0.5, 0.2328], ["Ga", 0.1667, 0.8333, 0.2328], ["Ga", 0.0, 0.0, 0.2328], ["Ga", 0.1667, 0.3333, 0.2328], ["Ga", 0.3333, 0.6667, 0.2328], ["Ga", 0.3333, 0.1667, 0.2328], ["Ga", 0.5, 0.5, 0.2328], ["Ga", 0.6667, 0.8333, 0.2328], ["Ga", 0.5, 0.0, 0.2328], ["Ga", 0.6667, 0.3333, 0.2328], ["Ga", 0.8333, 0.6667, 0.2328], ["Ga", 0.8333, 0.1667, 0.2328], ["N", 0.1667, 0.6667, 0.2472], ["N", 0.3333, 1.0, 0.2472], ["N", 0.1667, 0.1667, 0.2472], ["N", 0.3333, 0.5, 0.2472], ["N", 0.5, 0.8333, 0.2472], ["N", 0.5, 0.3333, 0.2472], ["N", 0.6667, 0.6667, 0.2472], ["N", 0.8333, 1.0, 0.2472], ["N", 0.6667, 0.1667, 0.2472], ["N", 0.8333, 0.5, 0.2472], ["N", 0.0, 0.8333, 0.2472], ["N", 1.0, 0.3333, 0.2472], ["H", 0.3333, 1.0, 0.27], ["H", 0.1667, 0.1667, 0.27], ["H", 0.3333, 0.5, 0.27], ["H", 0.5, 0.8333, 0.27], ["H", 0.6667, 0.6667, 0.27], ["H", 0.6667, 0.1667, 0.27], ["H", 0.8333, 0.5, 0.27], ["H", 0.0, 0.8333, 0.27], ["H", 1.0, 0.3333, 0.27], ["O", 0.8316, 0.1638, 0.6688], ["Sc", 0.4278, 0.7121, 0.8287], ["O", 0.7985, 0.4691, 0.7214], ["Hf", 0.3271, 0.3352, 0.6981], ["N", 0.7313, 0.1217, 0.8904], ["N", 0.1582, 0.6762, 0.9066], ["Sc", 0.6974, 0.403, 0.7606], ["Hf", 0.6396, 0.0298, 0.9333], ["N", 0.3369, 0.6643, 0.6725], ["Hf", 0.4974, 0.1573, 0.6953], ["Sc", 0.7077, 0.7343, 0.8437], ["N", 0.8249, 0.6704, 0.9567], ["Hf", 0.3122, 0.8858, 0.9278], ["Hf", 0.1229, 0.3524, 0.7537], ["N", 0.1533, 0.8273, 0.9579], ["O", 0.7946, 0.902, 0.7688], ["O", 0.6076, 0.5319, 0.7664], ["Hf", 0.8257, 0.8308, 0.9344], ["Sc", 0.0586, 0.6238, 0.7566], ["Sc", 0.8559, 0.5756, 0.8232], ["N", 0.335, 0.1667, 0.6746], ["O", 0.6048, 0.991, 0.7806], ["O", 0.8753, 0.5897, 0.7745], ["Hf", 0.8237, 0.0492, 0.8583], ["O", 0.9576, 0.4671, 0.8466], ["Hf", 0.195, 0.355, 0.8731], ["O", 0.2239, 0.9714, 0.9003], ["N", 0.1797, 0.1949, 0.9037], ["O", 0.4926, 0.8466, 0.7222], ["Sc", 0.8591, 0.3384, 0.8838], ["N", 0.4931, 0.0007, 0.6706], ["Sc", 0.974, 0.3185, 0.8126], ["O", 0.2291, 0.389, 0.795], ["Hf", 0.3384, 0.1462, 0.7602], ["O", 0.1838, 0.6694, 0.7218], ["O", 0.6728, 0.1498, 0.7188], ["O", 0.9585, 0.8429, 0.7314], ["O", 0.6654, 0.8289, 0.6714], ["N", 0.1625, 0.1662, 0.7278], ["O", 0.9883, 0.481, 0.6692], ["O", 0.8098, 0.7226, 0.8087], ["O", 0.8298, 0.0119, 0.7175], ["O", 0.4946, 0.3426, 0.9066], ["O", 0.0101, 0.5136, 0.9593], ["Sc", 0.3758, 0.1569, 0.8814], ["Sc", 0.4871, 0.6776, 0.9309], ["Hf", 0.4091, 0.8713, 0.7621], ["O", 0.6669, 0.3708, 0.8083], ["Sc", 0.163, 0.5174, 0.9332], ["O", 0.034, 0.352, 0.9034], ["Sc", 0.5261, 0.4164, 0.83], ["O", 0.4737, 0.066, 0.9045], ["Hf", 0.7783, 0.095, 0.756], ["N", 0.6227, 0.8778, 0.8487], ["O", 0.8998, 0.9159, 0.852], ["O", 0.1642, 0.3317, 0.9582], ["O", 0.3297, 0.6656, 0.9582], ["N", 0.3312, 0.836, 0.8449], ["O", 0.0542, 0.7393, 0.8351], ["O", 0.1707, 0.847, 0.6708], ["Hf", 0.0601, 0.9849, 0.8827], ["Sc", 0.6779, 0.5132, 0.6936], ["O", 0.8311, 0.4747, 0.9087], ["O", 0.4851, 0.8463, 0.9094], ["Sc", 0.1925, 0.2033, 0.8164], ["O", 0.7598, 0.2603, 0.7731], ["N", 0.7024, 0.5436, 0.8575], ["O", 0.8932, 0.0072, 0.9035], ["O", 0.6579, 0.3286, 0.6715], ["Hf", 0.6779, 0.5185, 0.9014], ["O", 0.2042, 0.7901, 0.7792], ["Sc", 0.0036, 0.1738, 0.9317], ["O", 0.4841, 0.5095, 0.9578], ["Sc", 0.4867, 0.6578, 0.6999], ["O", 0.2032, 0.0461, 0.8458], ["N", 0.3293, 0.4814, 0.7314], ["O", 0.8224, 0.6739, 0.6699], ["Sc", 0.6518, 0.9926, 0.691], ["N", 0.0407, 0.2204, 0.845], ["O", 0.0566, 0.468, 0.7776], ["Hf", 0.8362, 0.8362, 0.6943], ["O", 0.782, 0.1769, 0.8298], ["O", 0.335, 0.9984, 0.7249], ["O", 0.339, 0.3171, 0.8517], ["O", 0.6586, 0.8521, 0.9557], ["N", 0.992, 0.3257, 0.719], ["Sc", 0.3384, 0.3492, 0.9318], ["N", 0.4824, 0.0079, 0.959], ["Hf", 0.1493, 0.6547, 0.8612], ["Sc", 0.3195, 0.8218, 0.6922], ["O", 0.3267, 0.4995, 0.9097], ["O", 0.6557, 0.6912, 0.9072], ["O", 0.4959, 0.2895, 0.7308], ["O", 0.6792, 0.6797, 0.7198], ["O", 0.5121, 0.1415, 0.8481], ["Hf", 0.4235, 0.522, 0.7781], ["N", 0.496, 0.4952, 0.6754], ["O", 0.9493, 0.7948, 0.9052], ["O", 0.9729, 0.0028, 0.9589], ["O", 0.3944, 0.3013, 0.7905], ["N", 0.5134, 0.5898, 0.8206], ["Hf", 0.9933, 0.6679, 0.9347], ["N", 0.1741, 0.3331, 0.6717], ["O", 0.2501, 0.5502, 0.8523], ["N", 0.9724, 0.178, 0.777], ["O", 0.8222, 0.1565, 0.9567], ["N", 0.0011, 0.9973, 0.6719], ["N", 0.4104, 0.0479, 0.7871], ["Hf", 0.6127, 0.163, 0.8072], ["Sc", 0.1562, 0.5078, 0.6926], ["Hf", 0.7839, 0.7185, 0.764], ["O", 0.1537, 0.0364, 0.7864], ["Hf", 0.2291, 0.911, 0.8172], ["O", 0.4047, 0.7041, 0.7823], ["Sc", 0.0043, 0.0219, 0.7581], ["Hf", 0.0015, 0.1733, 0.6921], ["Sc", 0.8351, 0.3387, 0.696], ["Sc", 0.1654, 0.9957, 0.6956], ["Hf", 0.5205, 0.9746, 0.8695]]}, "structure_after_r2scan": {"lattice_angstrom": [[9.567, 5.524, 0.0], [-9.567, 5.524, 0.0], [0.0, 0.0, 44.617]], "sites_fractional": [["Ga", 0.002, 0.4997, 0.6281], ["Ga", 0.1682, 0.8333, 0.629], ["Ga", 0.004, 0.9999, 0.6289], ["Ga", 0.1725, 0.3344, 0.629], ["Ga", 0.3372, 0.6656, 0.6303], ["Ga", 0.3344, 0.1656, 0.631], ["Ga", 0.4994, 0.4987, 0.632], ["Ga", 0.6665, 0.8309, 0.6279], ["Ga", 0.4986, 0.9988, 0.6283], ["Ga", 0.6659, 0.332, 0.628], ["Ga", 0.8352, 0.6675, 0.6276], ["Ga", 0.8359, 0.1676, 0.6263], ["N", 0.1691, 0.667, 0.6148], ["N", 0.3332, 0.0006, 0.6142], ["N", 0.1697, 0.1661, 0.6144], ["N", 0.3375, 0.5006, 0.6145], ["N", 0.502, 0.8332, 0.6142], ["N", 0.5001, 0.3333, 0.6153], ["N", 0.6659, 0.6642, 0.6148], ["N", 0.8347, 0.9982, 0.6144], ["N", 0.6681, 0.1673, 0.614], ["N", 0.8336, 0.4993, 0.6148], ["N", 0.0017, 0.8324, 0.6143], ["N", 0.004, 0.3336, 0.6139], ["Ga", 0.1676, 0.6672, 0.5711], ["Ga", 0.3331, 0.0007, 0.5709], ["Ga", 0.1676, 0.1669, 0.571], ["Ga", 0.3343, 0.5003, 0.5712], ["Ga", 0.4998, 0.833, 0.5708], ["Ga", 0.4991, 0.3335, 0.5714], ["Ga", 0.6654, 0.6655, 0.571], ["Ga", 0.8336, 0.9993, 0.5706], ["Ga", 0.6663, 0.1666, 0.5704], ["Ga", 0.8333, 0.4998, 0.5707], ["Ga", 0.0007, 0.8335, 0.5707], ["Ga", 0.0014, 0.3337, 0.5705], ["N", 0.0, 0.5, 0.5563], ["N", 0.1667, 0.8333, 0.5563], ["N", 0.0, 0.0, 0.5563], ["N", 0.1667, 0.3333, 0.5563], ["N", 0.3333, 0.6667, 0.5563], ["N", 0.3333, 0.1667, 0.5563], ["N", 0.5, 0.5, 0.5563], ["N", 0.6667, 0.8333, 0.5563], ["N", 0.5, 0.0, 0.5563], ["N", 0.6667, 0.3333, 0.5563], ["N", 0.8333, 0.6667, 0.5563], ["N", 0.8333, 0.1667, 0.5563], ["Ga", 0.0, 0.5, 0.5124], ["Ga", 0.1667, 0.8333, 0.5124], ["Ga", 0.0, 0.0, 0.5124], ["Ga", 0.1667, 0.3333, 0.5124], ["Ga", 0.3333, 0.6667, 0.5124], ["Ga", 0.3333, 0.1667, 0.5124], ["Ga", 0.5, 0.5, 0.5124], ["Ga", 0.6667, 0.8333, 0.5124], ["Ga", 0.5, 0.0, 0.5124], ["Ga", 0.6667, 0.3333, 0.5124], ["Ga", 0.8333, 0.6667, 0.5124], ["Ga", 0.8333, 0.1667, 0.5124], ["N", 0.1667, 0.6667, 0.4981], ["N", 0.3333, 1.0, 0.4981], ["N", 0.1667, 0.1667, 0.4981], ["N", 0.3333, 0.5, 0.4981], ["N", 0.5, 0.8333, 0.4981], ["N", 0.5, 0.3333, 0.4981], ["N", 0.6667, 0.6667, 0.4981], ["N", 0.8333, 1.0, 0.4981], ["N", 0.6667, 0.1667, 0.4981], ["N", 0.8333, 0.5, 0.4981], ["N", 0.0, 0.8333, 0.4981], ["N", 1.0, 0.3333, 0.4981], ["Ga", 0.1667, 0.6667, 0.4542], ["Ga", 0.3333, 1.0, 0.4542], ["Ga", 0.1667, 0.1667, 0.4542], ["Ga", 0.3333, 0.5, 0.4542], ["Ga", 0.5, 0.8333, 0.4542], ["Ga", 0.5, 0.3333, 0.4542], ["Ga", 0.6667, 0.6667, 0.4542], ["Ga", 0.8333, 1.0, 0.4542], ["Ga", 0.6667, 0.1667, 0.4542], ["Ga", 0.8333, 0.5, 0.4542], ["Ga", 0.0, 0.8333, 0.4542], ["Ga", 1.0, 0.3333, 0.4542], ["N", 0.0, 0.5, 0.4399], ["N", 0.1667, 0.8333, 0.4399], ["N", 0.0, 0.0, 0.4399], ["N", 0.1667, 0.3333, 0.4399], ["N", 0.3333, 0.6667, 0.4399], ["N", 0.3333, 0.1667, 0.4399], ["N", 0.5, 0.5, 0.4399], ["N", 0.6667, 0.8333, 0.4399], ["N", 0.5, 0.0, 0.4399], ["N", 0.6667, 0.3333, 0.4399], ["N", 0.8333, 0.6667, 0.4399], ["N", 0.8333, 0.1667, 0.4399], ["Ga", 0.0, 0.5, 0.396], ["Ga", 0.1667, 0.8333, 0.396], ["Ga", 0.0, 0.0, 0.396], ["Ga", 0.1667, 0.3333, 0.396], ["Ga", 0.3333, 0.6667, 0.396], ["Ga", 0.3333, 0.1667, 0.396], ["Ga", 0.5, 0.5, 0.396], ["Ga", 0.6667, 0.8333, 0.396], ["Ga", 0.5, 0.0, 0.396], ["Ga", 0.6667, 0.3333, 0.396], ["Ga", 0.8333, 0.6667, 0.396], ["Ga", 0.8333, 0.1667, 0.396], ["N", 0.1667, 0.6667, 0.3817], ["N", 0.3333, 1.0, 0.3817], ["N", 0.1667, 0.1667, 0.3817], ["N", 0.3333, 0.5, 0.3817], ["N", 0.5, 0.8333, 0.3817], ["N", 0.5, 0.3333, 0.3817], ["N", 0.6667, 0.6667, 0.3817], ["N", 0.8333, 1.0, 0.3817], ["N", 0.6667, 0.1667, 0.3817], ["N", 0.8333, 0.5, 0.3817], ["N", 0.0, 0.8333, 0.3817], ["N", 1.0, 0.3333, 0.3817], ["H", 0.3333, 1.0, 0.3588], ["H", 0.1667, 0.1667, 0.3588], ["H", 0.3333, 0.5, 0.3588], ["H", 0.5, 0.8333, 0.3588], ["H", 0.6667, 0.6667, 0.3588], ["H", 0.6667, 0.1667, 0.3588], ["H", 0.8333, 0.5, 0.3588], ["H", 0.0, 0.8333, 0.3588], ["H", 1.0, 0.3333, 0.3588], ["Ga", 0.003, 0.5027, 0.9999], ["Ga", 0.1624, 0.8322, 0.9983], ["Ga", 0.9963, 0.9969, 0.9995], ["Ga", 0.1676, 0.3366, 0.9997], ["Ga", 0.3318, 0.6695, 0.9995], ["Ga", 0.3315, 0.162, 0.0075], ["Ga", 0.5002, 0.5088, 0.9984], ["Ga", 0.6649, 0.8385, 0.999], ["Ga", 0.4948, 0.9984, 0.9991], ["Ga", 0.6681, 0.3329, 0.0064], ["Ga", 0.8304, 0.6685, 0.9976], ["Ga", 0.8339, 0.1672, 0.9982], ["N", 0.1668, 0.668, 0.015], ["N", 0.3297, 0.9968, 0.016], ["N", 0.1657, 0.167, 0.0139], ["N", 0.3325, 0.5013, 0.0144], ["N", 0.4991, 0.8341, 0.0144], ["N", 0.4996, 0.336, 0.0131], ["N", 0.6655, 0.6709, 0.0138], ["N", 0.8318, 0.0018, 0.0143], ["N", 0.6673, 0.1663, 0.0146], ["N", 0.8334, 0.5018, 0.014], ["N", 0.9965, 0.8328, 0.0146], ["N", 0.9991, 0.3329, 0.0137], ["Ga", 0.1674, 0.6673, 0.0579], ["Ga", 0.3324, 0.9968, 0.0591], ["Ga", 0.164, 0.1664, 0.0586], ["Ga", 0.3331, 0.5009, 0.0578], ["Ga", 0.5, 0.8326, 0.0578], ["Ga", 0.5002, 0.3356, 0.0592], ["Ga", 0.6674, 0.6684, 0.0574], ["Ga", 0.8324, 0.9997, 0.0577], ["Ga", 0.6672, 0.1646, 0.0585], ["Ga", 0.8358, 0.5029, 0.0584], ["Ga", 0.9998, 0.8331, 0.0576], ["Ga", 0.9994, 0.3332, 0.0576], ["N", 0.0, 0.5, 0.0726], ["N", 0.1667, 0.8333, 0.0726], ["N", 0.0, 0.0, 0.0726], ["N", 0.1667, 0.3333, 0.0726], ["N", 0.3333, 0.6667, 0.0726], ["N", 0.3333, 0.1667, 0.0726], ["N", 0.5, 0.5, 0.0726], ["N", 0.6667, 0.8333, 0.0726], ["N", 0.5, 0.0, 0.0726], ["N", 0.6667, 0.3333, 0.0726], ["N", 0.8333, 0.6667, 0.0726], ["N", 0.8333, 0.1667, 0.0726], ["Ga", 0.0, 0.5, 0.1164], ["Ga", 0.1667, 0.8333, 0.1164], ["Ga", 0.0, 0.0, 0.1164], ["Ga", 0.1667, 0.3333, 0.1164], ["Ga", 0.3333, 0.6667, 0.1164], ["Ga", 0.3333, 0.1667, 0.1164], ["Ga", 0.5, 0.5, 0.1164], ["Ga", 0.6667, 0.8333, 0.1164], ["Ga", 0.5, 0.0, 0.1164], ["Ga", 0.6667, 0.3333, 0.1164], ["Ga", 0.8333, 0.6667, 0.1164], ["Ga", 0.8333, 0.1667, 0.1164], ["N", 0.1667, 0.6667, 0.1308], ["N", 0.3333, 1.0, 0.1308], ["N", 0.1667, 0.1667, 0.1308], ["N", 0.3333, 0.5, 0.1308], ["N", 0.5, 0.8333, 0.1308], ["N", 0.5, 0.3333, 0.1308], ["N", 0.6667, 0.6667, 0.1308], ["N", 0.8333, 1.0, 0.1308], ["N", 0.6667, 0.1667, 0.1308], ["N", 0.8333, 0.5, 0.1308], ["N", 0.0, 0.8333, 0.1308], ["N", 1.0, 0.3333, 0.1308], ["Ga", 0.1667, 0.6667, 0.1746], ["Ga", 0.3333, 1.0, 0.1746], ["Ga", 0.1667, 0.1667, 0.1746], ["Ga", 0.3333, 0.5, 0.1746], ["Ga", 0.5, 0.8333, 0.1746], ["Ga", 0.5, 0.3333, 0.1746], ["Ga", 0.6667, 0.6667, 0.1746], ["Ga", 0.8333, 1.0, 0.1746], ["Ga", 0.6667, 0.1667, 0.1746], ["Ga", 0.8333, 0.5, 0.1746], ["Ga", 0.0, 0.8333, 0.1746], ["Ga", 1.0, 0.3333, 0.1746], ["N", 0.0, 0.5, 0.189], ["N", 0.1667, 0.8333, 0.189], ["N", 0.0, 0.0, 0.189], ["N", 0.1667, 0.3333, 0.189], ["N", 0.3333, 0.6667, 0.189], ["N", 0.3333, 0.1667, 0.189], ["N", 0.5, 0.5, 0.189], ["N", 0.6667, 0.8333, 0.189], ["N", 0.5, 0.0, 0.189], ["N", 0.6667, 0.3333, 0.189], ["N", 0.8333, 0.6667, 0.189], ["N", 0.8333, 0.1667, 0.189], ["Ga", 0.0, 0.5, 0.2328], ["Ga", 0.1667, 0.8333, 0.2328], ["Ga", 0.0, 0.0, 0.2328], ["Ga", 0.1667, 0.3333, 0.2328], ["Ga", 0.3333, 0.6667, 0.2328], ["Ga", 0.3333, 0.1667, 0.2328], ["Ga", 0.5, 0.5, 0.2328], ["Ga", 0.6667, 0.8333, 0.2328], ["Ga", 0.5, 0.0, 0.2328], ["Ga", 0.6667, 0.3333, 0.2328], ["Ga", 0.8333, 0.6667, 0.2328], ["Ga", 0.8333, 0.1667, 0.2328], ["N", 0.1667, 0.6667, 0.2472], ["N", 0.3333, 1.0, 0.2472], ["N", 0.1667, 0.1667, 0.2472], ["N", 0.3333, 0.5, 0.2472], ["N", 0.5, 0.8333, 0.2472], ["N", 0.5, 0.3333, 0.2472], ["N", 0.6667, 0.6667, 0.2472], ["N", 0.8333, 1.0, 0.2472], ["N", 0.6667, 0.1667, 0.2472], ["N", 0.8333, 0.5, 0.2472], ["N", 0.0, 0.8333, 0.2472], ["N", 1.0, 0.3333, 0.2472], ["H", 0.3333, 1.0, 0.27], ["H", 0.1667, 0.1667, 0.27], ["H", 0.3333, 0.5, 0.27], ["H", 0.5, 0.8333, 0.27], ["H", 0.6667, 0.6667, 0.27], ["H", 0.6667, 0.1667, 0.27], ["H", 0.8333, 0.5, 0.27], ["H", 0.0, 0.8333, 0.27], ["H", 1.0, 0.3333, 0.27], ["O", 0.8377, 0.1649, 0.6686], ["Sc", 0.4358, 0.7124, 0.8285], ["O", 0.8037, 0.4699, 0.7216], ["Hf", 0.333, 0.336, 0.6982], ["N", 0.7393, 0.1248, 0.8904], ["N", 0.1652, 0.6767, 0.9067], ["Sc", 0.7031, 0.4022, 0.7608], ["Hf", 0.6449, 0.0346, 0.9329], ["N", 0.3431, 0.6662, 0.6724], ["Hf", 0.5038, 0.1585, 0.6954], ["Sc", 0.7146, 0.734, 0.8443], ["N", 0.8274, 0.6692, 0.956], ["Hf", 0.318, 0.8878, 0.9272], ["Hf", 0.1276, 0.3529, 0.7537], ["N", 0.1589, 0.8287, 0.9574], ["O", 0.8001, 0.9006, 0.7684], ["O", 0.614, 0.5322, 0.7667], ["Hf", 0.8316, 0.8332, 0.9337], ["Sc", 0.0664, 0.6249, 0.7571], ["Sc", 0.8638, 0.575, 0.8232], ["N", 0.3406, 0.1666, 0.6743], ["O", 0.6096, 0.9873, 0.7812], ["O", 0.8821, 0.5896, 0.7744], ["Hf", 0.8302, 0.0501, 0.8584], ["O", 0.9656, 0.4674, 0.8466], ["Hf", 0.2058, 0.3581, 0.8727], ["O", 0.2305, 0.9698, 0.8995], ["N", 0.1887, 0.1951, 0.904], ["O", 0.5009, 0.8488, 0.7222], ["Sc", 0.8679, 0.3411, 0.884], ["N", 0.4995, 0.0017, 0.6703], ["Sc", 0.9879, 0.3214, 0.8132], ["O", 0.2328, 0.3861, 0.7952], ["Hf", 0.3463, 0.1458, 0.7602], ["O", 0.1974, 0.6711, 0.723], ["O", 0.6788, 0.1509, 0.7181], ["O", 0.965, 0.843, 0.7312], ["O", 0.6713, 0.8296, 0.6712], ["N", 0.164, 0.1649, 0.7268], ["O", 0.995, 0.4831, 0.6692], ["O", 0.8144, 0.7196, 0.809], ["O", 0.8353, 0.0115, 0.7173], ["O", 0.5009, 0.3448, 0.9069], ["O", 0.0159, 0.5142, 0.9591], ["Sc", 0.3823, 0.1584, 0.8814], ["Sc", 0.4933, 0.6797, 0.9304], ["Hf", 0.415, 0.8682, 0.7623], ["O", 0.6764, 0.3708, 0.8085], ["Sc", 0.1694, 0.5175, 0.933], ["O", 0.0425, 0.3528, 0.9035], ["Sc", 0.5345, 0.4147, 0.8302], ["O", 0.484, 0.0702, 0.9047], ["Hf", 0.782, 0.0899, 0.7562], ["N", 0.6291, 0.8799, 0.8487], ["O", 0.9047, 0.9152, 0.8522], ["O", 0.1706, 0.3327, 0.9582], ["O", 0.3361, 0.6665, 0.9582], ["N", 0.3387, 0.8358, 0.8449], ["O", 0.0632, 0.7401, 0.8346], ["O", 0.1772, 0.8467, 0.6706], ["Hf", 0.0671, 0.9863, 0.8823], ["Sc", 0.6825, 0.5139, 0.694], ["O", 0.8363, 0.4742, 0.9093], ["O", 0.4912, 0.8485, 0.9097], ["Sc", 0.2009, 0.2023, 0.8165], ["O", 0.7601, 0.2557, 0.772], ["N", 0.71, 0.5421, 0.8581], ["O", 0.9003, 0.0082, 0.9036], ["O", 0.6637, 0.3299, 0.6712], ["Hf", 0.6841, 0.5198, 0.9019], ["O", 0.2121, 0.7905, 0.7795], ["Sc", 0.011, 0.1756, 0.9311], ["O", 0.4909, 0.5118, 0.9578], ["Sc", 0.4916, 0.6579, 0.701], ["O", 0.2091, 0.0462, 0.8458], ["N", 0.3359, 0.4822, 0.7312], ["O", 0.8258, 0.6739, 0.6697], ["Sc", 0.6581, 0.9931, 0.691], ["N", 0.0509, 0.2202, 0.8453], ["O", 0.0618, 0.4678, 0.7778], ["Hf", 0.8413, 0.8361, 0.6947], ["O", 0.7926, 0.1785, 0.8295], ["O", 0.341, 0.0008, 0.7244], ["O", 0.3468, 0.3161, 0.8518], ["O", 0.6638, 0.853, 0.9557], ["N", 0.9997, 0.3286, 0.7187], ["Sc", 0.3455, 0.3502, 0.9318], ["N", 0.4872, 0.0155, 0.9588], ["Hf", 0.1563, 0.6555, 0.8611], ["Sc", 0.3258, 0.8232, 0.6927], ["O", 0.334, 0.5012, 0.9098], ["O", 0.662, 0.6939, 0.9067], ["O", 0.5018, 0.2911, 0.7305], ["O", 0.6843, 0.6791, 0.7198], ["O", 0.5146, 0.1395, 0.8475], ["Hf", 0.429, 0.5195, 0.7784], ["N", 0.5011, 0.4962, 0.6752], ["O", 0.9557, 0.7955, 0.9052], ["O", 0.9771, 0.0037, 0.9589], ["O", 0.4015, 0.3017, 0.7903], ["N", 0.5198, 0.5884, 0.821], ["Hf", 0.9983, 0.6681, 0.9341], ["N", 0.1796, 0.3341, 0.6717], ["O", 0.255, 0.5494, 0.852], ["N", 0.977, 0.1771, 0.7767], ["O", 0.8272, 0.1585, 0.9567], ["N", 0.0051, 0.9968, 0.6716], ["N", 0.418, 0.047, 0.7867], ["Hf", 0.6213, 0.1624, 0.8072], ["Sc", 0.1624, 0.5091, 0.6927], ["Hf", 0.7914, 0.7177, 0.7643], ["O", 0.1621, 0.0373, 0.786], ["Hf", 0.2385, 0.9129, 0.8171], ["O", 0.4108, 0.7014, 0.7822], ["Sc", 0.0114, 0.0224, 0.758], ["Hf", 0.0075, 0.1739, 0.6922], ["Sc", 0.8411, 0.3398, 0.6964], ["Sc", 0.1705, 0.9957, 0.6956], ["Hf", 0.5259, 0.975, 0.8692]]}, "definitions": "The barrier for holes is the channel's valence edge less the insulator's, and that for electrons is the insulator's conduction edge less the channel's. By our own rule, the glass's valence edge passes over one filled level for every 20 anions, which in oxides usually puts it 0.2 to 0.7 eV under the highest, and with nitrogen can put it further. Its conduction edge passes over up to as many empty levels that are spread over fewer than ten atoms.", "run_times": ["r²SCAN and HSE06 on the channel's crystal (4 atoms): 11 s on 16 vCPUs (Intel Xeon).", "melt, quench and vibrations of the glass with PET-MAD, 6 runs (106 atoms): 1,974 to 2,204 s each on 4 vCPUs (AMD EPYC).", "r²SCAN relaxation of the glass in the DFT code, 6 runs (106 atoms): 288 to 618 s each on 16 vCPUs (Intel Xeon).", "levels of the glass in the DFT code, once with HSE06 and twice with dielectric-dependent PBE0, 6 runs (106 atoms): 526 to 1,512 s each on 16 vCPUs (Intel Xeon).", "melt and quench of the insulator on the channel with PET-MAD, 10 runs (287 atoms): 548 to 1,653 s each on 16 vCPUs (AMD EPYC, Intel Xeon).", "r²SCAN relaxation of the stack in the DFT code, 10 runs (377 atoms): 414 to 1,389 s each on 16 vCPUs (Intel Xeon)."]}